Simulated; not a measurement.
{"material": "amorphous Hf₅₀Sc₅₀ oxide", "nominal_atomic_percent": {"Hf": 18.18, "O": 63.64, "Sc": 18.18}, "how_its_cells_were_made": "The learned potential PET-MAD-S 1.6 cooled 6 melts of about 99 atoms (starting temperature 3900 to 4400 K) at 86 to 97 K/ps, with its pressure corrected to DFT's, to 45% of their starting temperature, and then to 300 K in a few ps. VASP, in r²SCAN+rVV10 without spin, then relaxed each glass's atoms and volume at 0 K. Springs kept the hot anions from pairing. So fast a quench leaves more disorder than a real glass has, and the composition may really crystallise or unmix.", "cell": "Number 2 of 6. One cell's values scatter about the glass's.", "atoms_in_the_cell": {"Hf": 18, "O": 63, "Sc": 18}, "structure": {"method": "A learned potential's quench, last relaxed in r²SCAN+rVV10 by our DFT code.", "cubic_cell_side_angstrom": 10.571, "positions_angstrom": {"Hf": [[1.76, 8.78, 6.23], [8.56, 8.63, 9.43], [8.72, 6.12, 7.16], [4.0, 3.52, 9.78], [9.56, 5.72, 0.77], [7.16, 7.49, 4.45], [9.24, 9.51, 6.48], [10.38, 3.75, 3.05], [1.03, 8.69, 0.69], [1.59, 3.87, 6.07], [3.99, 2.6, 3.9], [3.18, 0.67, 1.15], [0.98, 5.99, 8.54], [3.28, 8.99, 8.95], [6.25, 0.54, 9.54], [5.9, 8.29, 7.33], [1.23, 0.67, 3.91], [5.5, 10.19, 3.62]], "O": [[0.85, 4.74, 1.53], [5.69, 3.57, 3.06], [5.67, 6.25, 6.57], [1.73, 7.85, 8.22], [0.64, 6.81, 10.57], [10.52, 2.24, 4.45], [2.45, 2.02, 5.21], [4.18, 9.42, 2.32], [3.56, 4.32, 4.97], [1.59, 2.42, 7.56], [6.75, 3.22, 5.77], [9.74, 9.5, 0.42], [1.72, 10.1, 2.1], [8.4, 7.31, 0.53], [6.12, 5.94, 3.89], [4.81, 1.26, 2.39], [3.82, 4.36, 1.09], [8.46, 5.8, 5.15], [1.78, 10.19, 10.08], [2.47, 5.37, 7.1], [2.25, 4.79, 9.7], [7.2, 0.47, 2.87], [10.5, 5.01, 7.06], [10.14, 4.57, 9.7], [9.27, 5.45, 2.75], [9.76, 7.17, 8.53], [2.96, 7.96, 0.27], [8.9, 8.12, 3.66], [0.86, 7.64, 2.49], [2.41, 10.35, 7.55], [2.2, 7.29, 4.92], [10.46, 7.85, 5.97], [9.83, 0.12, 2.84], [4.95, 1.18, 5.07], [5.68, 6.59, 0.89], [8.34, 2.98, 3.08], [2.57, 2.07, 10.35], [5.4, 2.21, 10.54], [5.14, 0.17, 7.73], [5.09, 8.18, 9.19], [8.05, 0.37, 5.67], [7.74, 4.66, 8.12], [7.88, 4.49, 0.37], [9.99, 9.89, 8.26], [0.13, 2.38, 1.59], [7.87, 7.98, 6.33], [4.44, 10.33, 10.36], [6.51, 8.54, 2.73], [2.61, 9.86, 4.62], [2.46, 1.93, 2.74], [7.03, 9.56, 0.17], [3.82, 8.21, 6.91], [0.75, 4.83, 4.45], [3.45, 6.55, 2.64], [7.16, 2.0, 8.34], [7.3, 7.19, 8.57], [5.25, 4.93, 9.14], [10.21, 1.91, 9.65], [7.42, 9.75, 8.12], [5.81, 8.92, 5.2], [7.87, 1.59, 0.28], [4.43, 2.86, 7.75], [0.31, 10.35, 5.63]], "Sc": [[8.31, 9.14, 2.06], [6.56, 2.23, 1.75], [8.47, 3.17, 9.43], [3.48, 1.32, 6.85], [7.3, 4.33, 4.23], [6.53, 1.32, 6.58], [5.24, 8.5, 0.77], [5.0, 5.43, 2.31], [3.72, 6.24, 5.81], [2.67, 8.3, 3.21], [0.95, 3.32, 10.53], [10.46, 6.75, 4.18], [2.42, 5.92, 0.98], [0.88, 0.77, 8.54], [6.74, 5.89, 9.97], [8.75, 1.25, 4.04], [9.66, 0.96, 0.82], [5.88, 4.3, 7.32]]}}, "density": {"method": "The volume that VASP's r²SCAN+rVV10 gave after the learned potential's quench.", "known_error": "It was 4% from the measured density (root mean square) in 45 oxide glasses and dense films.", "g_per_cm3": 7.07}, "thermal_conductivity": {"method": "Calculated by the harmonic theory of Allen and Feldman, in r²SCAN+rVV10 without spin, by our plane-wave PAW DFT code. That relaxed the cell's atoms again at its volume, to 0.003 eV/Å, and found its force constants by perturbation theory, at 500 eV and Γ. They were interpolated to 4×4×4 wavevectors, with the long-ranged forces of the Born charges. A mode's diffusivity sums its couplings to the others by the heat flux, and we gave that sum's delta function a Gaussian's standard deviation of 1.2 meV, which is four spacings of the lower half of the modes. The modes have Bose–Einstein statistics, and the structure is frozen at every temperature. Anharmonicity, the long free paths of sound waves, any electrons' heat and a film's interfaces are left out.", "known_error": "It usually reads low, and it failed its check on films. For about 55 bulk oxide glasses at room temperature, it gave a median 0.8 of the measured value, and 0.65 to 1.1 for eight in ten. About a quarter of those were measured as diffusivities, which we multiplied by our own heat capacities. For 19 oxide and nitride films the median was 0.8 too, but that range was 0.5 to 1.6, and it predicted the changes between one laboratory's films no better than assuming none. In–Zn and In–Ga–Zn oxides read 0.45 to 0.75, and no oxide of Hf or Zr could be checked. Other temperatures are nearly unchecked, and the cold values can be much lower still, as Si₃N₄'s was at 100 K.", "at_300_k_w_per_m_k": 0.986, "along_x_y_and_z_at_300_k_w_per_m_k": [1.01, 0.96, 0.99], "by_temperature_w_per_m_k": {"100 K": 0.453, "150 K": 0.656, "200 K": 0.806, "250 K": 0.912, "300 K": 0.986, "400 K": 1.08, "500 K": 1.13, "600 K": 1.15}}, "dielectric_response": {"method": "Perturbation theory in r²SCAN+rVV10 by our DFT code, on a shifted 2×2×2 mesh, with the ions' part from the harmonic modes at Γ. One soft mode can dominate that part in a cell.", "known_error": "These weren't themselves checked against measurements. In 356 oxide cells both constants were a median 2% above those of a method in VASP, whose static constant erred by about 25% against measured oxides. That one was 1.6 to 1.8 times too high for five of nine films with much La or Zr, and only 0.4 to 0.6 of the four highest measured constants, those of Nb₂O₅, SrTa₂O₆, LaLuO₃ and a bismuth borate.", "electronic_dielectric_constant": 4.42, "static_dielectric_constant": 19.5, "mean_born_charges_e": {"Hf": 4.93, "O": -2.49, "Sc": 3.77}}, "run_times": ["r²SCAN+rVV10 relaxation, perturbation theory with a field and Allen–Feldman sums in our DFT code (99 atoms): 687 s on 16 vCPUs (AMD EPYC)."]}